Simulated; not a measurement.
{"fragment": "CCHC(CC)CHCHCC", "formula": "C9H3", "covered_by": "O*, 8 in the cell, or 7.9 a nm²", "face": "Ru(0001)", "about": "Part of a network of reactions for the thermal atomic layer deposition of Ru on itself. The slab was cut from the crystal at rev-vdW-DF2's lattice (a = 2.711, c = 4.276 Å), and is 6.4 Å thick, with its lowest 50% of atoms held. In rev-vdW-DF2's tests of this slab with Cl, CO and an adatom, a finer k-mesh than the energies' moved an energy of adsorption by up to 0.01 eV (0.5%), a wider cell (where the site was the same) by 0.01 eV (0.6%), and more held layers by 0.07 eV (3.3%), where the percentages are of those energies' mean size.", "method": "Plane-wave PAW DFT in our DFT code. rev-vdW-DF2 made the structures and vibrations, from starts that learned potentials proposed, and r²SCAN+rVV10, optB88-vdW and RPBE are single points on those structures. optB88-vdW is close kin to rev-vdW-DF2, so their agreement shows little. RPBE has no dispersion, so it binds large fragments too weakly, to the slab and to each other. A star marks what is adsorbed. Energies are electronic, with no zero-point energy unless they say so. PET-MAD ran with D3 dispersion. The slab is Ru64, with its lowest 32 atoms held, in a cell of 1.02 nm² by 25 Å, with a dipole correction. Its k-mesh is 2×2 shifted for structures and 3×3 shifted for energies, which are extrapolated from a Gaussian smearing of 0.2 eV. Each energy had a search for lower electronic states. rev-vdW-DF2's also tested for a magnet, and the other methods have spin only where it found one. In a bond or a structure the slab's atoms are marked (s) and the layer's (l), and z is from the slab's highest atom under the layer alone. Atoms count as bonded within 1.22 times the sum of their covalent radii plus 0.1 Å, and hollows of different stacking aren't told apart. Wavenumbers are with the slab held still, so by the reduced mass the stretch of a bond to one of its atoms is too low, by up to about half where that atom is much the lighter. The layer is held still too, so the stretch of a heavy atom's bond to one of its light atoms can be several times too low. The layer's copies are spectators, and whatever the equation names is added to them. Every structure has that same count, which stay whole on the slab but are arranged anew, and its energy is taken against the layer alone, as its own search arranged it, which needn't be the lowest way. What is added can squeeze the spectators into the rest of a small cell, which can cost more than on a wide face at this coverage. Only a metal atom that is added, bare or in a complex, may bond to spectators, and not if one of its ligands is their like. Any other bond to one counts as another species, and so as another step. Whether such a layer would form, or last at a process's temperature, isn't tested here.", "the_layer_alone_in_rev-vdW-DF2": {"copies_by_their_bonds": {"O to 3 Ru": 8}}, "known_errors": ["Against 9 binding energies of H, O and small molecules on Ru, Rh and Ir, derived from measurements, the mean absolute error was 0.33 eV (29% of the mean size) in rev-vdW-DF2, 0.49 (43%) in r²SCAN+rVV10, 0.33 (29%) in optB88-vdW and 0.29 (25%) in RPBE. In rev-vdW-DF2, all of them were too strong. RPBE's error is mostly that of NH₃ and two alkanes, which it binds too weakly or not at all. In rev-vdW-DF2, 7 differences between them of over 0.2 eV (0.61 on average) were 25% off, and 100% had the right sign. So rev-vdW-DF2 missed our pass mark (0.2 eV and 25%, with differences under 50% off and 85% right in sign). Trends between faces are barely tested. No measured case had a halogen, a precursor or a large ligand, or was on Mo or a compound.", "That check is of clean faces. Among spectators only two values were checked, water's binding among O on Ru and CO's barrier to burning among O on Rh (with 0.44 of a layer, against the measured 0.5), and the mean absolute error was 0.18 eV (20% of the mean size) in rev-vdW-DF2, 0.33 (37%) in r²SCAN+rVV10, 0.18 (21%) in optB88-vdW and 0.27 (30%) in RPBE. These are too few for a pass.", "A lower arrangement may exist. A fragment that is no step's reactant has seldom had such a start.", "Of 161 random states and tops on covered faces, a search twice as long from another seed found one lower by over 0.1 eV for 29 (18%), by 1.12 eV at most, and only a higher one for 25. It found one for 1 of the 2 that had none.", "In 14 random cases with no spin in the narrower cells, VASP's r²SCAN+rVV10 gave the saddles' heights over their two ends within 0.008 eV of this program's on average (1.0% of their mean size), and 0.04 eV at worst."], "search": "The learned potential PET-MAD relaxed 56 starts, and then 32 changes to the lowest. One more had DFT's state on the clean face, held while the spectators settled. Some were set aside, as it broke up (10 starts); a spectator rose out of contact with the slab (2 starts). Another learned potential relaxed the lowest again. DFT relaxed 6 of the proposed structures.", "reaction": "9 CH4(g) → CCHC(CC)CHCHCC* + 16.5 H2(g)", "its_energy_eV": {"covered": {"rev-vdW-DF2": 12.94, "r²SCAN+rVV10": 14.2, "optB88-vdW": 13.19, "RPBE": 16.15, "range": "3.21 eV, 23% of their mean size (1.26 eV without RPBE)", "signs": "agree"}, "clean": {"rev-vdW-DF2": 9.86, "r²SCAN+rVV10": 10.95, "optB88-vdW": 10.2, "RPBE": 13.08}}, "rise_from_the_clean_face_eV": {"rev-vdW-DF2": 3.08, "r²SCAN+rVV10": 3.25, "optB88-vdW": 2.98, "RPBE": 3.06, "range": "0.27 eV, 9% of their mean size (0.27 eV without RPBE)", "signs": "agree"}, "in_rev-vdW-DF2": {"bonded": "C to 3 Ru (×3); C to 1 Ru (×2); C to 2 Ru", "bonded_on_the_clean_face": "C to 3 Ru (×5); C to 1 Ru (×4)", "bonds_to_the_slab_Å": {"C1–Ru(s)": [2.01, 2.05, 2.07], "C2–Ru(s)": [2.06], "C8–Ru(s)": [2.13, 2.22], "C9–Ru(s)": [1.94, 2.13, 2.19], "C10–Ru(s)": [2.34], "C12–Ru(s)": [1.97, 2.01, 2.02]}, "own_bonds_Å": {"C1–C2": 1.34, "C2–C3": 1.41, "C3–C5": 1.36, "C5–C7": 1.48, "C7–C8": 1.43, "C8–C9": 1.34, "C7–C10": 1.41, "C10–C12": 1.42}, "bader_charge_e": -1.26, "bader_charges_e": {"C1": -0.36, "C2": -0.2, "C3": 0.07, "C5": 0.0, "C7": 0.04, "C8": -0.31, "C9": -0.3, "C10": -0.03, "C12": -0.42}, "work_function_eV": {"the_layer_alone": 6.06, "with_it": 4.96}, "wavenumbers_cm-1": "143 199 224 259 293 303 332 366 369 425 472 488 507 536 546 571 582 664 708 749 813 881 906 948 1096 1164 1196 1258 1336 1381 1512 1558 1592 3032 3042 3066", "to_the_nearest_spectators_Å": ["C1–O(l) 2.65", "C12–O(l) 2.67", "C12–O(l) 2.77"], "structure_Å": "C1 0.00 0.00 1.28; C2 0.04 1.17 1.94; C3 -0.18 1.81 3.18; H4 -0.59 1.19 3.98; C5 -0.02 3.14 3.39; H6 -0.41 3.60 4.31; C7 0.62 4.06 2.43; C8 -0.26 4.88 1.66; C9 -1.40 5.55 1.42; C10 2.01 4.00 2.23; H11 2.55 3.23 2.80; C12 2.73 4.68 1.20; Ru(s) -1.31 -0.84 0.00; Ru(s) 1.40 -0.84 0.04; Ru(s) 0.08 1.56 -0.08; Ru(s) -1.37 3.85 0.04; Ru(s) 0.07 6.19 0.01; Ru(s) -2.63 6.22 0.07; Ru(s) 1.38 3.79 -0.02; Ru(s) 4.15 3.88 0.03; Ru(s) 2.77 6.24 0.01; O(l) -2.65 0.03 1.18; O(l) 1.43 7.02 1.25; O(l) 4.13 2.29 1.22"}, "run_times": ["a search for a fragment's layers with the learned potential PET-MAD (82 atoms): 707 s on 16 vCPUs (AMD EPYC).", "anneals by molecular dynamics, and relaxations with a learned potential, and not DFT (72 atoms): 100 s on one shared H100.", "relaxations with a learned potential, and not DFT, 2 runs (72 to 84 atoms): 1 to 2 s each on one shared H100.", "rev-vdW-DF2 relaxation of a slab in our DFT code, 10 runs (72 to 84 atoms): 32 to 314 s each on 16 vCPUs (AMD EPYC, Intel Xeon).", "rev-vdW-DF2 single point on a slab in our DFT code, with a search for lower electronic states, 5 runs (72 to 84 atoms): 24 to 341 s each on 16 vCPUs (AMD EPYC).", "a search for a fragment's poses with the learned potential PET-MAD (76 atoms): 431 s on 16 vCPUs (AMD EPYC).", "a search for a fragment's poses among spectators with the learned potential PET-MAD (84 atoms): 331 s on 16 vCPUs (Intel Xeon).", "a search for spectators' places around a held fragment with the learned potential PET-MAD (84 atoms): 113 s on 16 vCPUs (Intel Xeon).", "r²SCAN+rVV10 single point on a slab in our DFT code, with a search for lower electronic states, 2 runs (72 to 84 atoms): 116 to 151 s each on 16 vCPUs (AMD EPYC).", "optB88-vdW single point on a slab in our DFT code, with a search for lower electronic states, 2 runs (72 to 84 atoms): 36 to 57 s each on 16 vCPUs (AMD EPYC).", "RPBE single point on a slab in our DFT code, with a search for lower electronic states, 2 runs (72 to 84 atoms): 41 to 42 s each on 16 vCPUs (AMD EPYC).", "rev-vdW-DF2 force constants of an adsorbate by finite differences in our DFT code, 2 runs (84 atoms): 510 to 819 s each on 16 vCPUs (AMD EPYC, Intel Xeon)."]}